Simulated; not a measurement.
{"formula": "BiNb3O9", "space_group": "P2_1/m", "property": "orbital make-up of the electronic states", "method": {"name": "r²SCAN, with Löwdin's projections of the states", "program": "our DFT code", "known_error": "In our tests on 61 crystals, our DFT code and VASP agreed within 0.05 eV on a centre and 1 point on a share nine times in ten, but another choice of orbitals often changes a share by 10 to 60% of itself, and typically moves a centre by 0.1 eV, or by 0.3 for an early metal's d and 0.7 for a metal's p."}, "notes": ["Our DFT code projects the states on free atoms' orbitals, made orthogonal by Löwdin's method, and our own script averages over energy, so counts and shares are approximate.", "A shell's centre is the mean energy of the middle 80% of its filled states, over all its element's atoms, and its marks are the means around their 10% and 90% points. Its count includes its share of the bonds, so a formally empty shell has one too.", "What a shell has below the lowest energy that is counted, as in the 2s bands of N, O and F, is left out, so its count can be short.", "Energies are from the valence-band top, and states are counted down to −12 eV, or −17 for Bi 6s. A shell may have gaps between its marks, so its centre is a mean and needn't be a level. Weight in a distant band can pull a mark far out, and the centre too.", "The shares of the highest filled and the lowest empty state are means over any states that are degenerate with them. Those within 0.3 eV can differ, since a flatter band nearby can outweigh that state.", "The rest of the states lies in shells that aren't named, such as most elements' outer s, or in no orbital, as between the atoms. Most metals' empty p shells aren't projected on, so their neighbours' counts and shares take in part of that weight.", "These states are calculated without spin–orbit coupling, which would split Bi 6p."], "structure": {"cell": {"a": 5.379, "b": 7.533, "c": 8.259, "beta": 92.17}, "sites": [["Bi", "2e", 0.0384, 0.25, 0.4396], ["Nb", "2a", 0, 0, 0], ["Nb", "4f", 0.4756, 0.0073, 0.701], ["O", "2e", 0.0887, 0.25, 0.9833], ["O", "2e", 0.3471, 0.25, 0.6593], ["O", "2e", 0.4348, 0.25, 0.3108], ["O", "4f", 0.1556, 0.5569, 0.7885], ["O", "4f", 0.2651, 0.5386, 0.4662], ["O", "4f", 0.3201, 0.552, 0.1214]], "relaxed_in": "r²SCAN", "starting_structure": "a calculated one from the Alexandria database"}, "values": {"filled_shells": {"Bi 6s": {"electrons_per_atom": 1.8, "centre_eV": -7.92, "lower_mark_eV": -9.6, "upper_mark_eV": -0.7}, "Bi 6p": {"electrons_per_atom": 1.1, "centre_eV": -3.85, "lower_mark_eV": -5.4, "upper_mark_eV": -1.7}, "Nb 4d": {"electrons_per_atom": 2.5, "centre_eV": -3.88, "lower_mark_eV": -5.4, "upper_mark_eV": -1.8}, "O 2p": {"electrons_per_atom": 4.9, "centre_eV": -2.54, "lower_mark_eV": -4.9, "upper_mark_eV": -0.8}}, "shares_within_0.3_eV_of_the_valence_band_top_percent": {"O 2p": 83, "Bi 6s": 12, "Nb 4d": 3, "the rest": 2}, "shares_within_0.3_eV_of_the_conduction_band_bottom_percent": {"Nb 4d": 91, "O 2p": 7, "Bi 6p": 1, "the rest": 1}, "shares_of_the_highest_filled_state_percent": {"O 2p": 81, "Bi 6s": 14, "Nb 4d": 2, "Bi 6p": 1, "the rest": 2}, "shares_of_the_lowest_empty_state_percent": {"Nb 4d": 95, "O 2p": 3, "Bi 6p": 1, "the rest": 1}}, "ground_state": {"method": "r²SCAN", "program": "our DFT code", "energy_above_hull_meV_per_atom": 13, "magnetic_order": "none"}, "notes_on_the_results": {"notes": ["The remaining notes are on the crystal's structure and ground state.", "Without spin–orbit coupling, a wide gap in r²SCAN of an oxide of Bi is typically within about 10% of the measured edge of absorption."]}, "run_times": {"this_property": ["Our DFT code, r²SCAN single point with density of states (26 atoms, 60 k-points, 616-point k-mesh for the density of states): 1.7 min on 16 vCPUs (Intel Xeon)."]}}